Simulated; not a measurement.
{"material": "amorphous SiO₂/largely crystalline HfO₂ with an oxide layer of 50% Al and 50% Dy", "family": "dipole layers between amorphous silica and largely crystalline hafnia", "design": {"dopant": "Al", "codopant": "Dy", "share": 50}, "added_cations_1e14_per_cm2": {"Al": 3.63, "Dy": 3.63}, "method": "Learned potentials made this structure. NEP89 quenched the two films, and PET-MAD relaxed them, and then, with every mass set to 25 u, melted the middle of the stack at 5000 K, held it at 3200 K for 4.5 ps, cooled it to 1400 K in 9 ps and then to 100 K, and relaxed it. r²SCAN in our DFT code at 500 eV (PAW, Γ point, dipole correction) then relaxed it for up to 12 steps, towards 0.12 eV/Å. Atoms tagged 0 stayed where the potentials put them, and those tagged 2 moved as one body. The undoped stacks' and crystalline oxides' values were calculated beforehand in our DFT code, with the same PAW files. A threshold shift is the vacuum step of a blank, which is the same stack with a layer of HfO₂, less this stack's. The learned potential is poor for open 4f shells, so it melted Y in place of Dy, and only the DFT relaxation tells the two apart. There Dy is trivalent, with its 4f electrons held in the core, so their levels are left out of the gap.", "check_against_measurements": "This method missed its check: for six elements, differences between mean shifts were 0.32 V off, where 0.25 was allowed and predicting no change gives 0.44. That supports a large change's direction, and not its size. The other quantities are unchecked. Measured with Al alone, in other stacks: +40 mV for each 10¹⁴/cm² (Suarez-Segovia et al., IEEE Electron Device Letters), and +0.12 V for 0.56 nm of its oxide (Zheng et al., IEEE Transactions on Electron Devices, 2022). Measured with Dy alone, in other stacks: about −0.25 V from a 1 nm cap, of which an unknown share reached the interface (Van Elshocht et al., Journal of Vacuum Science and Technology B 27, 209, 2009).", "limits": "There is no silicon channel, gate metal or fixed charge, and the layer was put at the interface by hand. The potentials have no explicit long-range electrostatics. PET-MAD's energies favour large dipoles more than r²SCAN's do, so it probably exaggerates differences between layers. The slab's free faces can set its gap. The melt's height is fixed by an assumed volume for each oxide, which the added thickness mostly repeats.", "note": "This is one small glass. Its step scatters from glass to glass by 0.6 to 1.2 V, depending on the layer, so only the mean of many is a prediction. A state's shares are as our DFT code divides it among the atoms, and another division would give other shares.", "caution": "Some of these results are doubtful; see the notes after them.", "zero_of_the_shifts": "The blank only adds HfO₂ to HfO₂, which should shift nothing, yet its vacuum step lies 0.26 ± 0.05 V from that of the stack with no layer, for an unknown cause. So the zero of these shifts is unsure by about that much, and those from the blank were mostly more negative than the measured ones. This layer's mean shift is negative from the blank and positive from the stack with no layer, so the calculation doesn't show which way it moves a threshold.", "threshold_shift_of_all_cells_V": {"mean": -0.203, "standard_error": 0.077, "cells": 127, "mean_from_the_stack_with_no_layer": 0.067}, "r2SCAN": {"vacuum_step_hafnia_less_silica_eV": -0.527, "slab_gap_eV": 4.15, "highest_filled_state_shares": {"Si": 0.0, "O": 0.95, "Hf": 0.04, "Al": 0.0, "Dy": 0.0}, "lowest_empty_state_shares": {"Si": 0.02, "O": 0.51, "Hf": 0.43, "Al": 0.02, "Dy": 0.02}, "threshold_shift_V": -1.013, "largest_force_left_eV_per_angstrom": 0.207, "dopants": {"Al": {"effective_coordination_number": 3.97, "oxygen_bond_angstrom": 1.771, "share_of_its_oxygens_on_Si": 0.38, "share_of_its_oxygens_on_Hf": 0.69}, "Dy": {"effective_coordination_number": 5.72, "oxygen_bond_angstrom": 2.29, "share_of_its_oxygens_on_Si": 0.33, "share_of_its_oxygens_on_Hf": 0.76}}, "Si_O_Si_bridges": 41, "oxygens_on_one_Si": 14, "O_O_bonds": 0}, "structure_from_the_learned_potentials": {"cell_angstrom": [10.5, 10.5, 29.0], "elements": "Si O Si O O O O Si Si Si O Si Si O O O O O Si O O O Si Si O O Si O O Si Si O Si O O O O O Si O O Si O O O O O Si Si O O O O Si Si O O O O O O Si Si O O O O Si O Si O O O Hf Hf O Hf Hf O Hf Hf O O O O O O O O O Hf Hf Hf O O O O O O O Hf Hf Hf Hf O O O O Hf O O O Hf O O Hf O O O O O Hf O O O O O Hf O O O O Hf O Hf Hf Hf Hf O O O O O Hf Al O O Dy O O O Dy Al O Dy O O Al O O O Dy O Al", "tags": "11111001000011011001110101010110000100111000010100101100000111001011101122211121121121111122211112121112121211111212221211212212111211111211122111111111111111111111", "positions_angstrom": [[6.552, 6.783, 9.714], [0.955, 8.687, 11.039], [4.264, 3.47, 11.408], [5.082, 2.557, 10.307], [7.121, 0.32, 9.699], [4.228, 0.771, 5.974], [3.615, 0.023, 8.329], [0.366, 5.324, 9.679], [8.544, 1.323, 6.09], [1.654, 8.799, 6.595], [7.317, 7.693, 6.072], [6.32, 3.353, 6.127], [8.074, 4.424, 10.932], [7.494, 3.341, 9.854], [10.498, 6.438, 8.516], [7.1, 5.741, 10.848], [1.123, 7.146, 13.259], [3.289, 8.769, 6.426], [4.272, 9.977, 6.944], [7.011, 8.252, 10.19], [3.347, 9.655, 13.091], [7.028, 10.014, 12.234], [1.027, 1.058, 5.806], [6.052, 3.18, 9.14], [3.034, 5.487, 7.992], [8.467, 5.029, 14.844], [7.544, 6.204, 6.714], [1.231, 6.098, 10.806], [8.376, 9.32, 7.955], [5.724, 0.426, 15.733], [9.093, 3.825, 13.822], [3.107, 3.1, 7.101], [0.102, 6.146, 6.936], [7.594, 2.522, 5.542], [7.888, 10.376, 5.675], [0.187, 0.313, 12.351], [9.104, 5.886, 6.407], [1.35, 9.315, 8.136], [4.202, 8.732, 12.124], [9.694, 10.44, 9.916], [3.249, 7.404, 11.817], [2.081, 4.222, 7.636], [1.308, 1.248, 7.411], [0.946, 4.78, 6.628], [2.177, 1.953, 5.028], [3.422, 2.504, 12.398], [8.712, 1.345, 7.735], [6.513, 9.711, 10.737], [7.343, 9.203, 6.675], [6.665, 4.953, 6.134], [7.863, 3.35, 17.108], [1.139, 9.95, 5.548], [4.871, 9.547, 10.887], [4.109, 5.442, 9.231], [8.544, 0.18, 8.859], [5.803, 9.532, 7.066], [6.145, 2.661, 7.605], [0.892, 7.412, 6.286], [7.179, 6.339, 8.293], [3.988, 7.324, 15.089], [1.191, 4.051, 9.023], [0.441, 10.224, 10.888], [2.012, 0.276, 8.523], [4.918, 3.121, 5.29], [3.506, 4.63, 10.517], [10.025, 1.533, 5.446], [1.666, 0.547, 10.097], [1.579, 7.37, 11.72], [5.375, 4.587, 8.766], [3.613, 2.255, 5.801], [4.892, 6.823, 9.623], [4.668, 0.311, 16.958], [2.074, 9.696, 22.123], [9.08, 8.025, 23.254], [0.34, 5.588, 21.645], [3.544, 2.964, 16.55], [9.038, 2.708, 21.042], [1.711, 1.771, 16.559], [9.089, 4.598, 22.151], [3.993, 3.148, 14.471], [5.425, 7.963, 19.499], [7.33, 6.78, 23.382], [5.518, 4.847, 17.826], [5.04, 7.845, 17.632], [5.578, 1.632, 22.828], [3.897, 6.445, 19.795], [1.724, 7.373, 17.482], [5.46, 7.844, 12.848], [2.48, 2.178, 18.873], [5.317, 2.146, 19.018], [3.821, 0.297, 22.661], [7.322, 0.296, 22.672], [5.577, 8.033, 23.247], [0.409, 3.529, 17.043], [3.858, 3.737, 20.535], [0.258, 6.19, 19.598], [0.481, 8.792, 19.637], [3.832, 9.219, 23.964], [8.292, 8.532, 14.186], [9.08, 1.628, 22.844], [0.071, 0.116, 18.894], [3.928, 3.801, 18.349], [3.859, 0.406, 18.85], [3.84, 5.591, 21.644], [0.059, 4.331, 13.367], [2.079, 1.632, 22.826], [2.335, 4.955, 18.354], [2.069, 7.126, 21.447], [6.797, 4.852, 16.378], [3.794, 1.148, 20.849], [10.156, 1.085, 16.94], [3.454, 9.06, 19.627], [2.082, 2.664, 20.984], [5.59, 4.605, 22.141], [2.833, 5.034, 13.93], [0.319, 0.294, 22.671], [5.571, 7.125, 21.441], [3.83, 6.778, 23.384], [9.236, 6.589, 17.512], [0.326, 9.214, 23.972], [7.352, 3.777, 20.55], [9.006, 7.116, 15.49], [7.32, 9.218, 23.972], [9.146, 2.352, 14.486], [2.089, 4.602, 22.142], [0.33, 6.774, 23.39], [7.319, 1.273, 20.862], [7.345, 5.589, 21.643], [0.328, 3.619, 20.646], [6.916, 6.896, 15.896], [2.117, 2.456, 14.679], [5.579, 9.698, 22.112], [4.504, 6.037, 13.635], [7.27, 0.558, 16.244], [0.675, 5.549, 17.534], [9.15, 7.648, 19.32], [5.642, 2.691, 21.051], [2.076, 8.028, 23.252], [5.774, 9.395, 15.015], [9.185, 1.954, 19.051], [0.45, 1.011, 20.736], [9.083, 7.122, 21.446], [9.074, 9.692, 22.126], [2.183, 7.578, 19.417], [5.401, 7.876, 16.002], [5.312, 4.726, 15.01], [5.765, 9.936, 19.302], [7.168, 0.845, 18.533], [5.063, 4.316, 12.554], [1.362, 0.129, 15.142], [7.292, 6.921, 19.664], [9.402, 0.183, 14.968], [1.126, 5.494, 13.989], [1.913, 0.025, 17.824], [2.085, 0.898, 13.16], [5.186, 1.55, 14.692], [0.503, 6.13, 15.525], [9.411, 2.666, 17.387], [10.138, 8.712, 15.881], [8.767, 9.604, 18.754], [8.16, 3.869, 12.442], [1.76, 8.448, 15.591], [9.543, 4.79, 10.387], [6.751, 8.925, 13.541]]}, "structure_after_r2SCAN": {"cell_angstrom": [10.5, 10.5, 29.0], "elements": "Si O Si O O O O Si Si Si O Si Si O O O O O Si O O O Si Si O O Si O O Si Si O Si O O O O O Si O O Si O O O O O Si Si O O O O Si Si O O O O O O Si Si O O O O Si O Si O O O Hf Hf O Hf Hf O Hf Hf O O O O O O O O O Hf Hf Hf O O O O O O O Hf Hf Hf Hf O O O O Hf O O O Hf O O Hf O O O O O Hf O O O O O Hf O O O O Hf O Hf Hf Hf Hf O O O O O Hf Al O O Dy O O O Dy Al O Dy O O Al O O O Dy O Al", "tags": "11111001000011011001110101010110000100111000010100101100000111001011101122211121121121111122211112121112121211111212221211212212111211111211122111111111111111111111", "positions_angstrom": [[6.575, 6.841, 9.702], [0.936, 8.757, 10.964], [4.302, 3.536, 11.319], [5.092, 2.579, 10.246], [7.081, 0.389, 9.575], [4.228, 0.771, 5.974], [3.615, 0.023, 8.329], [0.388, 5.341, 9.679], [8.544, 1.323, 6.09], [1.654, 8.799, 6.595], [7.317, 7.693, 6.072], [6.32, 3.353, 6.127], [8.093, 4.483, 10.924], [7.504, 3.413, 9.845], [10.498, 6.438, 8.516], [7.143, 5.822, 10.85], [1.219, 7.297, 13.157], [3.289, 8.769, 6.426], [4.272, 9.977, 6.944], [7.007, 8.331, 10.14], [3.368, 9.696, 12.992], [7.008, 10.194, 12.09], [1.027, 1.058, 5.806], [6.076, 3.216, 9.117], [3.034, 5.487, 7.992], [8.543, 5.304, 14.669], [7.544, 6.204, 6.714], [1.268, 6.156, 10.761], [8.376, 9.32, 7.955], [5.926, 0.656, 15.44], [9.178, 4.062, 13.758], [3.107, 3.1, 7.101], [0.102, 6.146, 6.936], [7.594, 2.522, 5.542], [7.888, 10.376, 5.675], [0.189, 0.38, 12.361], [9.104, 5.886, 6.407], [1.35, 9.315, 8.136], [4.234, 8.817, 11.998], [9.646, 10.486, 9.962], [3.289, 7.512, 11.632], [2.081, 4.222, 7.636], [1.308, 1.248, 7.411], [0.946, 4.78, 6.628], [2.177, 1.953, 5.028], [3.436, 2.605, 12.282], [8.712, 1.345, 7.735], [6.481, 9.806, 10.629], [7.343, 9.203, 6.675], [6.665, 4.953, 6.134], [7.786, 3.509, 16.816], [1.139, 9.95, 5.548], [4.848, 9.652, 10.75], [4.139, 5.482, 9.188], [8.544, 0.18, 8.859], [5.803, 9.532, 7.066], [6.145, 2.661, 7.605], [0.892, 7.412, 6.286], [7.179, 6.339, 8.293], [4.04, 7.462, 14.877], [1.198, 4.057, 9.027], [0.424, 10.289, 10.889], [2.012, 0.276, 8.523], [4.918, 3.121, 5.29], [3.518, 4.683, 10.458], [10.025, 1.533, 5.446], [1.643, 0.599, 10.084], [1.632, 7.464, 11.608], [5.394, 4.616, 8.728], [3.613, 2.255, 5.801], [4.921, 6.862, 9.575], [5.026, 0.696, 16.776], [2.122, 10.054, 21.801], [9.128, 8.383, 22.931], [0.389, 5.946, 21.323], [3.711, 3.168, 16.326], [9.1, 3.033, 20.66], [1.795, 2.085, 16.42], [9.138, 4.956, 21.829], [4.096, 3.293, 14.305], [5.477, 8.308, 19.208], [7.379, 7.138, 23.059], [5.608, 5.237, 17.661], [4.983, 8.275, 17.348], [5.627, 1.99, 22.506], [3.902, 6.788, 19.469], [1.75, 7.642, 17.239], [5.53, 7.964, 12.682], [2.549, 2.539, 18.569], [5.39, 2.503, 18.753], [3.87, 0.655, 22.338], [7.371, 0.654, 22.35], [5.626, 8.391, 22.925], [0.43, 3.76, 16.759], [3.91, 4.093, 20.23], [0.318, 6.527, 19.299], [0.494, 9.145, 19.369], [3.881, 9.577, 23.641], [8.417, 8.72, 13.907], [9.129, 1.986, 22.522], [0.062, 0.467, 18.594], [4.033, 4.126, 18.086], [3.985, 0.736, 18.594], [3.889, 5.949, 21.322], [0.118, 4.513, 13.203], [2.128, 1.99, 22.504], [2.428, 5.206, 17.929], [2.118, 7.484, 21.125], [6.874, 5.145, 16.237], [3.848, 1.51, 20.536], [10.278, 1.264, 16.619], [3.56, 9.43, 19.417], [2.125, 3.021, 20.671], [5.639, 4.963, 21.818], [2.924, 5.179, 13.761], [0.368, 0.652, 22.348], [5.62, 7.483, 21.119], [3.879, 7.136, 23.062], [9.207, 6.834, 17.255], [0.374, 9.572, 23.65], [7.415, 4.138, 20.217], [9.072, 7.327, 15.262], [7.368, 9.576, 23.65], [9.292, 2.72, 14.677], [2.138, 4.96, 21.82], [0.379, 7.132, 23.068], [7.38, 1.633, 20.537], [7.394, 5.947, 21.321], [0.384, 3.982, 20.296], [6.941, 7.178, 15.603], [2.202, 2.613, 14.515], [5.628, 10.056, 21.789], [4.613, 6.157, 13.49], [7.504, 0.76, 15.829], [0.71, 5.776, 17.34], [9.191, 7.988, 19.019], [5.718, 3.056, 20.753], [2.125, 8.386, 22.93], [5.838, 9.603, 14.785], [9.235, 2.228, 18.645], [0.468, 1.387, 20.423], [9.132, 7.48, 21.123], [9.122, 10.05, 21.804], [2.225, 8.025, 19.137], [5.428, 8.113, 15.759], [5.429, 4.895, 14.851], [5.875, 10.259, 19.067], [7.214, 1.206, 18.184], [5.137, 4.385, 12.429], [1.492, 0.245, 14.951], [7.335, 7.257, 19.355], [9.612, 0.243, 14.682], [1.224, 5.629, 13.854], [2.035, 0.35, 17.638], [2.181, 0.992, 13.046], [5.306, 1.708, 14.375], [0.554, 6.309, 15.338], [9.391, 2.849, 16.628], [10.242, 8.889, 15.637], [8.788, 9.912, 18.428], [8.204, 3.901, 12.428], [1.877, 8.569, 15.296], [9.567, 4.827, 10.394], [6.83, 9.071, 13.371]]}, "notes_on_the_results": {"known_limit": "Where our DFT code holds a lanthanide's 4f shell in the core, it uses pslibrary's PAW files with an added f projector. That projector was set by agreement with VASP, so a repeat in VASP isn't wholly independent. "}, "run_times": ["melt and quench of 2 cells with the learned potential PET-MAD, 64 runs (164 atoms): 2,225 to 6,183 s each on 4 vCPUs (AMD EPYC, Intel Xeon).", "r²SCAN relaxation in our DFT code, 128 runs (164 atoms): 113 to 864 s each on 16 vCPUs (AMD EPYC, Intel Xeon).", "HSE06 single point in our DFT code, 4 runs (164 atoms): 510 to 821 s each on 16 vCPUs (AMD EPYC, Intel Xeon)."]}